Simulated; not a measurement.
{"formula": "Cs2AgAlCl6", "space_group": "P-3m1", "property": "effective masses", "method": {"name": "r²SCAN+rVV10 without spin–orbit coupling or phonons, as the bare bands' conductivity masses, averaged over each edge's carriers at 300 K", "program": "The DFT code and BoltzTraP2 26.3.1", "known_error": "We have no test on bands as narrow as its holes', whose masses depend strongly on the functional, and whose real carriers often hop as small polarons, while in our tests the electrons' masses of 12 semiconductors were 8% off HSE06's."}, "notes": ["A carrier's mass is the harmonic mean over directions.", "The distance to the next band is the least at one k-point, among the states within 0.1 eV of the edge.", "The remaining notes are on the crystal's structure and ground state.", "r²SCAN+rVV10 puts Cu's and Ag's filled d levels too high, so such a compound's gap is typically 1 to 2 eV too narrow, and can close."], "caution": "The crystal's structure or ground state is in some doubt; see the notes after the results.", "structure": {"cell": {"a": 7.08, "c": 6.44}, "sites": [["Cs", "2d", "1/3", "2/3", 0.2431], ["Ag", "1a", 0, 0, 0], ["Al", "1b", 0, 0, 0.5], ["Cl", "6i", 0.1578, 0.8422, 0.7073]], "relaxed_in": "r²SCAN+rVV10", "starting_structure": "a calculated one from the Alexandria database"}, "values": {"electron_mass_mₑ": 0.43, "electron_masses_by_direction_mₑ": {"in the ab plane": 0.44, "along c": 0.42}, "electron_density_of_states_mass_mₑ": 0.42, "effective_density_of_conduction_states_at_300_K_per_cm3": 6.9e+18, "conduction_bottom_at": "Γ", "distance_to_the_next_conduction_band_eV": 0.58, "hole_mass_mₑ": 7.8, "hole_masses_by_direction_mₑ": {"in the ab plane": 9.8, "along c": 5.6}, "hole_density_of_states_mass_mₑ": 16, "effective_density_of_valence_states_at_300_K_per_cm3": 1.5e+21, "valence_top_at": "M", "distance_to_the_next_valence_band_eV": 0.0}, "ground_state": {"method": "r²SCAN+rVV10", "program": "dft", "energy_above_hull_meV_per_atom": 20, "magnetic_order": "none"}, "notes_on_the_results": {"notes": ["The valence band comes within 0.02 eV of its top at Γ too.", "The remaining notes are on the crystal's structure and ground state.", "Another structure of this formula, one from the Materials Project in space group Fm-3m, lies 16 meV per atom below the crystal."]}, "run_times": {"this_property": ["r²SCAN+rVV10 single point with band energies, 3 runs (10 atoms, 48 k-points): from 14 s (bands at 27 k-points) to 16 s (bands at 22 k-points) on 4 vCPUs (Intel Xeon), summing to 45 s.", "r²SCAN+rVV10 single point with band energies, 4 runs (10 atoms, 48 k-points): from 9 s (bands at 155 k-points) to 25 s (bands at 320 k-points) on 16 vCPUs (Intel Xeon), summing to 60 s.", "BoltzTraP2, band interpolation and Boltzmann transport (10 atoms, 3 bands, 249 irreducible k-points): 7 s on 4 vCPUs (AMD EPYC).", "Together these used 19 vCPU-minutes."]}}